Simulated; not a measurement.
{"formula": "Ba3In4Ge2", "space_group": "C2/m", "property": "plasma frequency and Fermi velocity", "method": {"name": "r²SCAN", "program": "The DFT code and BoltzTraP2 26.3.1", "known_error": "In our tests on 28 metals, its plasma frequencies missed the measured ones by 13% in the median and were mostly too high, most of all in the magnets Fe and FeSn, at 1.7 and 2.6 times the measured."}, "notes": ["BoltzTraP2 interpolated the bands from 3958 irreducible k-points. The sums over the Fermi surface are at 300 K, without spin–orbit coupling. The plasma frequency is Drude's, unscreened. All electrons are taken to have one mean free path λ, which isn't calculated. Correlations that make electrons heavier are left out."], "structure": {"cell": {"a": 13.086, "b": 4.705, "c": 9.703, "beta": 96.71}, "sites": [["Ba", "2a", 0, 0, 0], ["Ba", "4i", 0.3268, 0, 0.342], ["In", "4i", 0.0346, 0, 0.3644], ["In", "4i", 0.2677, 0, 0.9295], ["Ge", "4i", 0.3768, 0, 0.7097]], "relaxed_in": "r²SCAN", "starting_structure": "a calculated one from the Alexandria database"}, "values": {"plasma_frequency_eV": 2.22, "rms_fermi_velocity_1e5_m_per_s": 4.22, "resistivity_times_mean_free_path_1e-16_ohm_m2": 44.3, "lowest_plasma_frequency_eV": 1.93, "highest_plasma_frequency_eV": 2.42, "resistivity_times_mean_free_path_along_best_axis_1e-16_ohm_m2": 36.6, "resistivity_times_mean_free_path_along_worst_axis_1e-16_ohm_m2": 63.7}, "ground_state": {"method": "r²SCAN", "program": "dft", "energy_above_hull_meV_per_atom": 35, "magnetic_order": "none"}, "notes_on_the_results": {"notes": ["The plasma frequency is 2.42 eV along b, 2.27 along [101] and 1.93 at 16° from [10−1], with a root mean square of 2.22. On their own k-mesh, these sums have 0.35 states per eV and atom at the Fermi level.", "The resistivity times λ is 36.6 × 10⁻¹⁶ Ω m² along b, 40.4 at 7° from [101] and 63.7 at 10° from [10−1], with a harmonic mean of 44.3."]}, "run_times": {"this_property": ["r²SCAN single point with band energies, 10 runs (9 atoms, 162 k-points): from 9 s (bands at 72 k-points) to 70 s (bands at 1,979 k-points) on 16 vCPUs (AMD EPYC), summing to 5.5 min.", "BoltzTraP2, band interpolation and Boltzmann transport, 4 runs (9 atoms, 5 bands): from 3 s (72 irreducible k-points) to 9 s (1,487 irreducible k-points) on 4 vCPUs (AMD EPYC), summing to 18 s.", "BoltzTraP2, band interpolation and Boltzmann transport (9 atoms, 5 bands, 3,958 irreducible k-points): 40 s on 32 vCPUs (AMD EPYC).", "Together these used 1.8 vCPU-hours."]}}